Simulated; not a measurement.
{"formula": "LiTa3O8", "space_group": "C2/c", "property": "point defect", "of": {"defect": "Ta on Li's site"}, "method": {"name": "r²SCAN supercell at one k-point, searched from several starting structures in PBEsol, corrected for its size, and set against HSE06's band edges", "program": "VASP 6.6.1, with our DFT code for the band edges and the permittivity, and pydefect 0.10.1 for the correction"}, "notes": ["Charges from +4 to +2 were calculated, in a supercell of 96 atoms whose images lie 10.1 Å apart. There, at one mean-value k-point, away from Γ, VASP relaxed twelve defect structures with PBEsol, and then, with r²SCAN, the best at each charge that the defect held. A relaxation stops, often at its first step in the second functional, once it is predicted to gain under 4 meV more in the first or 8 meV in the second, and that gain is counted. One that runs out of steps may have up to 50 meV left. The size correction (after Kumagai and Oba) uses a static permittivity of 24 to 30 by axis.", "Where Ta has a partly filled d or f shell, its levels are less sure, since r²SCAN misplaces such a shell.", "The remaining notes are on the crystal's structure and ground state.", "In a wide-gap oxide of Ti, V, Nb, Ta, Mo or W, the gap in r²SCAN is typically 0 to 15% below the measured edge of absorption, by our tests."], "caution": "Some of these results are doubtful; see the notes after them.", "structure": {"cell": {"a": 9.429, "b": 11.566, "c": 5.045, "beta": 90.94}, "sites": [["Li", "4e", 0, 0.1572, 0.25], ["Ta", "4e", 0, 0.6692, 0.25], ["Ta", "8f", 0.2406, 0.0868, 0.7463], ["O", "8f", 0.1166, 0.3219, 0.0754], ["O", "8f", 0.1167, 0.1969, 0.6048], ["O", "8f", 0.1325, 0.4365, 0.5817], ["O", "8f", 0.1461, 0.0491, 0.064]], "relaxed_in": "r²SCAN", "starting_structure": "a measured one from the Crystallography Open Database"}, "values": {"host_band_gap_eV": 4.94, "stable_charges": [4, 3, 2, 1], "further_charges_may_be_stable": true, "transition_levels": [{"charges": "+4/+3", "above_valence_band_eV": 4.1, "below_conduction_band_eV": 0.84}, {"charges": "+3/+2", "above_valence_band_eV": 4.19, "below_conduction_band_eV": 0.75}, {"charges": "+2/+1", "above_valence_band_eV": null, "below_conduction_band_eV": null}], "formation_energy_with_fermi_level_at_valence_band_top_eV": {"+4": -15.24, "+3": -11.14, "+2": -6.95, "+1": null}, "formation_energy_with_fermi_level_in_mid_gap_eV": -5.36, "growth_for_these_energies": {"favours_the_defect": "most", "chemical_potentials_from_elements_at_0_K_eV": {"Ta": -0.39, "Li": -1.95}, "in_equilibrium_with": ["solid Ta₂O₅ (structure by analogy)", "solid LiTa₄O₈ (structure by analogy)"]}, "opposite_growth": {"chemical_potentials_from_elements_at_0_K_eV": {"Ta": -8.12, "Li": -3.31}, "in_equilibrium_with": ["O₂ gas at 1000 K and 1 bar", "solid LiTaO₃ from the Materials Project"], "adds_to_formation_energy_eV": 6.37}, "unpaired_electrons": {"+4": 0, "+3": 1, "+2": 0}, "capture_of_a_carrier": {"charge_before": 3, "captures": "hole", "zero_phonon_line_eV": 4.1, "relaxation_energy_eV": 0.67, "mean_phonon_energy_meV": 85, "huang_rhys_factor": 7.9, "classical_barrier_to_nonradiative_capture_eV": 4.39, "emission_peak_if_radiative_eV": 3.43, "emission_width_at_300_K_eV": 0.58}}, "ground_state": {"method": "r²SCAN", "program": "our DFT code", "energy_above_hull_meV_per_atom": 0, "magnetic_order": "none"}, "notes_on_the_results": {"notes": ["Aligned by the mean electrostatic potential, HSE06's valence-band top lies 0.70 eV below r²SCAN's, and its conduction-band bottom 0.33 eV above r²SCAN's, whose gap is 3.91 eV with the supercell's settings. These values leave out spin–orbit coupling, which narrows the ground state's gap by 0.03 eV. Unless it is said below, a deep level stays put while those edges move, so its depth changes by that edge's shift.", "The level (+2/+1) isn't settled: at a charge of +1, its electron might trap itself in so polar a crystal, and no distortion that would trap it was calculated. It isn't known whether the defect can turn negative.", "At a charge of +4, it has 6 O at 1.96 to 2.09 Å, where Li had 6 O at 2.09 to 2.38 Å. At a charge of +3, with one unpaired electron and 51% of the atoms' spin on one Ta, it has 6 O at 1.99 to 2.11 Å, where Li had 6 O at 2.09 to 2.38 Å. At a charge of +2, it has 6 O at 1.99 to 2.17 Å, where Li had 6 O at 2.09 to 2.38 Å, and lies 0.3 Å off the site.", "At a charge of +3 the defect can capture a hole from the valence-band top, which frees 4.10 eV. The atoms then move, by 1.3 amu^½ Å in mass-weighted distance, and give 0.67 eV to phonons, so the emission peaks at 3.43 eV. Of that relaxation, 0.39 eV is the correction for the cell's size, mostly for the ions' polarisation beyond it. The motion and its forces are only those within the cell. By the forces that set off that motion, the phonons' mean energy is 85 meV, and so the Huang–Rhys factor is 7.9. That makes the band 0.56 eV wide at half its height in the cold, and 0.58 eV at 300 K. The two states' parabolas cross 4.4 eV up, which is the classical barrier to capture without light. Any error in HSE06's gap passes into these energies. Stiff modes rule the phonons' mean energy, so the Huang–Rhys factor is a lower bound. The hole is taken from its band's edge, though by this method it first traps itself in this crystal, by 0.77 eV, which would lower the zero-phonon line by as much. In our tests in GaN, this method's emission peaks were 0.15 to 0.9 eV too low.", "These further numbers aren't settled. With a calculated band mass of 1.3 free-electron masses, a hydrogen-like model would bind the electron at a charge of +1 by roughly 0.1 eV.", "Whether a charge more negative than +1 is stable isn't known, since that turns on an energy that this method can't give.", "These numbers aren't settled, and are only for information. With the Fermi level at the valence-band top, the formation energy came out at −2.11 eV or less at a charge of +1 and 2.80 eV or less at 0. A bound isn't a run's energy, but that of the next charge with a weakly bound carrier added.", "O₂ is taken as no richer than at 1000 K and 1 bar, and all else is at 0 K. With the Fermi level less than 3.81 eV above the valence-band top its energy is below zero, so it would form until it had pushed the Fermi level back.", "The charge +3 is stable by only 0.04 eV, which is within this method's error, so it may not be stable at all. Only the nearest neighbours are listed, so longer bonds may be left out. In such a compound of Ta, HSE06's gap may be too wide as well as too narrow, and the levels' depths err with it. The edges' error also passes into the formation energies of charged states, and of those with a shallow or localised carrier.", "The remaining notes are on the crystal's structure and ground state.", "The crystal's relaxation moved far from the starting structure."], "on_the_method": {"known_error": "This sort of defect wasn't checked systematically, but donors' levels deeper than 0.1 eV were 0.4 eV from measured ones on average, and anion vacancies' 0.6 eV; formation energies were 0.5 eV off for Schottky and Frenkel pairs, nearly all in halides, and a like calculation of neutral oxygen vacancies was 0.8 eV off."}}, "run_times": {"this_property": ["Our DFT code, r²SCAN single point (24 atoms, 36 k-points): 11 s on 4 vCPUs (AMD EPYC).", "Our DFT code, HSE06 single point with band energies (24 atoms, 24 k-points, bands at 3 k-points): 90 s on 16 vCPUs (AMD EPYC).", "Our DFT code, r²SCAN single point with band energies (24 atoms, 90 k-points, bands at 4 k-points): 9 s on 16 vCPUs (AMD EPYC).", "Our DFT code, r²SCAN DFPT Γ-point phonons, permittivity and Born charges with their ground state (24 atoms, 36 k-points, further k-points of its own for the field's response): 46 s on 16 vCPUs (AMD EPYC).", "pydefect, finite-size charge corrections, 18 runs: 2 to 4 s each on 4 vCPUs, summing to 48 s.", "Its runs, timed or not, include those on the perfect crystal, and any on an element, but not those behind its hull of competing phases."]}}